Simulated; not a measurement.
{"formula": "Al2O3", "crystal": "Al2O3", "space_group": "R-3c", "property": "how much a point defect lowers the lattice thermal conductivity", "of": {"defect": "Ga on Al's site", "site": "12c (0, 0, 0.1482)", "charge": -2, "unpaired_electrons": 0, "guest's_distance_from_that_site_in_r²SCAN_Å": 0.51, "masses_amu": {"Ga": 69.7, "Al": 27.0}, "1e20_per_cm3_as_percent_of_the_atoms": 0.085}, "series": ["Defects on Al's site in Al2O3, at a charge of −2, as scatterers of heat", "Ga on Al's site in Al2O3, at each charge, as a scatterer of heat", "Ga on Al's site in different crystals, at a charge of −2, as a scatterer of heat"], "method": {"programs": "VASP 6.6.1 for the forces, phono3py 4.13 for three-phonon scattering and the Boltzmann equation, FourPhonon 1.3 for four-phonon scattering, and our own scripts for the sum over the three lowest branches, isotope scattering (by Tamura's formula), relaxations, force constants and T-matrix", "steps": ["The defect's spin and starting structure were taken from a separate search of ours in VASP, among several structures. By that search's energies in r²SCAN, set against HSE06's band edges, this is its stable charge for Fermi levels from 7.59 to 8.11 eV above the valence-band top, in a gap of 8.11 eV.", "It was relaxed in r²SCAN in supercells of 80 and 160 sites, and from r²SCAN's structure in HSE06 and in PBEsol in 80, each at that method's own lattice constants, in a uniform background charge. Its distances and stretching constants are given for the large supercell in r²SCAN, and for the small one in the other two.", "In each of those, force constants were calculated for the guest and its first neighbours, and for any far-moved or spin-bearing atoms and their neighbours, by moves of ±0.02 Å, with symmetry used for equivalent atoms. In r²SCAN's small supercell that was done for the nearest 17 atoms, out to about the second neighbours, and every method takes the outer ones' part from there. HSE06 and PBEsol take the change from the small supercell to the large one from r²SCAN. Further out, to about 8 Å, the change in the force constants comes from the defect's strain and the pure crystal's third-order constants.", "Each phonon's rate of scattering is the T-matrix's, which holds to all orders for one defect in an endless crystal (after Mingo and others, 2010). It's averaged over the defect's orientations, multiplied by the concentration, and added to the phonon's other rates. A rate that is given for a frequency is a weighted mean over the phonons within about 12% of it, each scaled to it as the fourth power (or within about 20% and as the square, for the pure crystal's). So near a sharp resonance it can be far from the rate at that very frequency. Mass and bonds interfere, so their separate parts don't add up to the whole. A resonance here is a frequency at which one scattering channel's phase shift rises through an odd multiple of π/2, where that channel scatters as strongly as it can. It may be sharp or very broad, and is counted only if the shift goes on by at least 0.1π before it falls back. The shifts are found with the crystal's spectrum smoothed over about 0.2% of its highest frequency, so a resonance that needs a sharper feature of that spectrum, such as a flat band's edge, isn't counted. In 200 tests on coarser grids of frequencies and wavevectors, 96% gave the same result within 3%. In the others the lowest resonance moved by up to 60%, or was found on only one grid.", "The pure crystal was relaxed in each method, at 0 K and with no thermal expansion. HSE06's was relaxed in r²SCAN with the hybrid's change in the forces and stress added, as found in a supercell of 80 atoms.", "Its harmonic force constants come from moving each atom by ±0.02 Å, in r²SCAN in a supercell of 160 atoms. HSE06's and PBEsol's are those, plus the method's own difference from r²SCAN in 80 atoms. Each supercell has one k-point, away from Γ, and a cutoff of 420 eV. The dipoles' long-range part has VASP's Born charges in PBEsol, and the electronic permittivity in r²SCAN from our DFT code. It's multiplied by 1.01 in HSE06 and 0.92 in PBEsol, as fitted to their distant force constants.", "Its third- and fourth-order constants were fitted to the forces in small, randomly shaken supercells, in r²SCAN and in PBEsol. HSE06 has no fit of its own. It takes r²SCAN's, with the third order multiplied by 0.99, the ratio of the two methods' cubic forces in one shaken supercell.", "The conductivity is the lattice's alone, with three-phonon, four-phonon and natural isotope scattering, and is a mean over directions unless one is named. Relaxation times were summed over a mesh of 2,535 wavevectors, except in the three lowest branches, which our own script summed over 6,000 distinct ones that crowd towards Γ. There the three- and four-phonon rates are interpolated, with the three-phonon ones near Γ calculated on meshes two and four times as fine. For longer waves than were calculated, both are taken to fall as the square of the frequency. What the full solution of the Boltzmann equation adds to the relaxation times' result was taken from a mesh of 441 wavevectors, and the tunnelling between branches was added."], "known_error": "This method missed our pass mark against measurements at 300 K. For 11 impurities that give few free carriers, r²SCAN's added thermal resistivity is typically off by a factor of 1.6, either way, where the mark was 1.5. The worst three are off by 2.5 to 3, and the conductivity itself typically by 22%. Of 21 pairs of their samples that differ clearly, 15 are in the right order. A twelfth impurity gave no result. No oxide is in that check. It's much worse for dopants that give free carriers. For five in Si, 3C-SiC and GaN, the measured added resistivity is typically four times r²SCAN's, and can be far more, probably because the carriers' own scattering is left out. So these values aren't those of a crystal with that many free carriers. The change in the force constants is cut off beyond the nearest atoms, in every method alike. Against r²SCAN's own forces for a frozen sound wave, on ten dopants, that put the bonds' part of the scattering off by about 10% in the middle of the acoustic band, and by a typical factor of 1.5 (2.7 at worst) at the lowest frequencies tested, either way. Against published calculations of 12 defects, r²SCAN's added resistivity is within 40% for nine. For three shallow dopants it's about two to four times smaller than theirs, which we haven't explained."}, "results": {"r²SCAN": {"mean_conductivity_at_300_K_without_free_carriers_W_per_m_K": {"pure": 38.8, "1e17 per cm³": 38.8, "1e18 per cm³": 38.6, "1e19 per cm³": 36.4, "1e20 per cm³": 26.3, "1e21 per cm³": 12.5}, "defects_per_cm3_that_lower_it_by": {"a tenth": 1.8e+19, "half": 2.8e+20}, "with_1e20_defects_per_cm3": {"fall_at_300_K_percent": 32, "added_thermal_resistivity_at_300_K_m_K_per_kW": 12, "conductivity_at_300_K_with_part_of_the_scattering_W_per_m_K": {"the change of mass alone": 33.9, "the change of the bonds alone": 29.1}, "other_conductivities_W_per_m_K": {"across c, at 300 K": {"pure": 38.9, "with_defects": 26.7}, "along c, at 300 K": {"pure": 38.7, "with_defects": 25.6}, "at 200 K": {"pure": 76.0, "with_defects": 41.7}, "at 400 K": {"pure": 26.5, "with_defects": 20.0}, "at 600 K": {"pure": 16.7, "with_defects": 14.0}, "with boundaries that limit free paths to 20 nm, at 300 K": {"pure": 13.3, "with_defects": 10.1}, "with boundaries that limit free paths to 100 nm, at 300 K": {"pure": 22.5, "with_defects": 15.1}, "with boundaries that limit free paths to 1000 nm, at 300 K": {"pure": 32.2, "with_defects": 20.8}}, "below_which_half_of_the_heat_is_carried_by_relaxation_times_at_300_K": {"frequency_THz": {"pure": 5.1}, "free_path_nm": {"pure": 53}}, "mean_scattering_rates_of_phonons_at_300_K_per_ns": {"2 THz": {"by_the_defects": 1.9, "by_their_mass_alone": 0.21, "by_their_bonds_alone": 1.3, "in_the_pure_crystal": 33}, "3 THz": {"by_the_defects": 77, "by_their_mass_alone": 1.4, "by_their_bonds_alone": 6.6, "in_the_pure_crystal": 75}, "4 THz": {"by_the_defects": 100, "by_their_mass_alone": 6.7, "by_their_bonds_alone": 26, "in_the_pure_crystal": 130}, "6 THz": {"by_the_defects": 170, "by_their_mass_alone": 120, "by_their_bonds_alone": 190, "in_the_pure_crystal": 260}, "8 THz": {"by_the_defects": 210, "by_their_mass_alone": 87, "by_their_bonds_alone": 210, "in_the_pure_crystal": 360}, "12 THz": {"by_the_defects": 240, "by_their_mass_alone": 39, "by_their_bonds_alone": 240, "in_the_pure_crystal": 350}}}, "lowest_resonance": {"frequency_THz": 3.3}, "the_guest's_neighbours": [{"to": "3 O", "distance_Å": 2.11, "stretching_constant_eV_per_Å2": 3.8}, {"to": "3 O", "distance_Å": 2.5, "stretching_constant_eV_per_Å2": 0.5}], "Al's_neighbours_in_the_pure_crystal": [{"to": "3 O", "distance_Å": 1.85, "stretching_constant_eV_per_Å2": 6.7}, {"to": "3 O", "distance_Å": 1.97, "stretching_constant_eV_per_Å2": 1.5}], "principal_stiffnesses_against_moving_that_atom_alone_eV_per_Å2": {"Ga": [5.1, 12.1, 12.1], "Al in the pure crystal": [20.3, 23.0, 23.0]}}, "HSE06": {"mean_conductivity_at_300_K_without_free_carriers_W_per_m_K": {"pure": 36.7, "1e17 per cm³": 36.6, "1e18 per cm³": 36.4, "1e19 per cm³": 34.5, "1e20 per cm³": 25.3, "1e21 per cm³": 12.1}, "defects_per_cm3_that_lower_it_by": {"a tenth": 1.9e+19, "half": 3e+20}, "with_1e20_defects_per_cm3": {"fall_at_300_K_percent": 31, "added_thermal_resistivity_at_300_K_m_K_per_kW": 12, "conductivity_at_300_K_with_part_of_the_scattering_W_per_m_K": {"the change of mass alone": 32.2, "the change of the bonds alone": 27.9}, "other_conductivities_W_per_m_K": {"across c, at 300 K": {"pure": 36.7, "with_defects": 25.6}, "along c, at 300 K": {"pure": 36.6, "with_defects": 24.6}, "at 200 K": {"pure": 71.3, "with_defects": 39.9}, "at 400 K": {"pure": 25.2, "with_defects": 19.2}, "at 600 K": {"pure": 15.9, "with_defects": 13.4}, "with boundaries that limit free paths to 20 nm, at 300 K": {"pure": 12.9, "with_defects": 9.85}, "with boundaries that limit free paths to 100 nm, at 300 K": {"pure": 21.5, "with_defects": 14.7}, "with boundaries that limit free paths to 1000 nm, at 300 K": {"pure": 30.5, "with_defects": 20.0}}, "below_which_half_of_the_heat_is_carried_by_relaxation_times_at_300_K": {"frequency_THz": {"pure": 5.1}, "free_path_nm": {"pure": 51}}, "mean_scattering_rates_of_phonons_at_300_K_per_ns": {"2 THz": {"by_the_defects": 2.0, "by_their_mass_alone": 0.21, "by_their_bonds_alone": 1.4, "in_the_pure_crystal": 35}, "3 THz": {"by_the_defects": 89, "by_their_mass_alone": 1.4, "by_their_bonds_alone": 7.0, "in_the_pure_crystal": 80}, "4 THz": {"by_the_defects": 120, "by_their_mass_alone": 7.1, "by_their_bonds_alone": 27, "in_the_pure_crystal": 140}, "6 THz": {"by_the_defects": 180, "by_their_mass_alone": 130, "by_their_bonds_alone": 210, "in_the_pure_crystal": 280}, "8 THz": {"by_the_defects": 210, "by_their_mass_alone": 83, "by_their_bonds_alone": 210, "in_the_pure_crystal": 380}, "12 THz": {"by_the_defects": 250, "by_their_mass_alone": 37, "by_their_bonds_alone": 250, "in_the_pure_crystal": 380}}}, "lowest_resonance": {"frequency_THz": 3.2}, "the_guest's_neighbours": [{"to": "3 O", "distance_Å": 2.09, "stretching_constant_eV_per_Å2": 4.1}, {"to": "3 O", "distance_Å": 2.5, "stretching_constant_eV_per_Å2": 0.7}], "Al's_neighbours_in_the_pure_crystal": [{"to": "3 O", "distance_Å": 1.85, "stretching_constant_eV_per_Å2": 6.4}, {"to": "3 O", "distance_Å": 1.97, "stretching_constant_eV_per_Å2": 1.4}], "principal_stiffnesses_against_moving_that_atom_alone_eV_per_Å2": {"Ga": [5.0, 12.0, 12.0], "Al in the pure crystal": [19.9, 22.7, 22.7]}}, "PBEsol": {"mean_conductivity_at_300_K_without_free_carriers_W_per_m_K": {"pure": 35.9, "1e17 per cm³": 35.9, "1e18 per cm³": 35.7, "1e19 per cm³": 33.8, "1e20 per cm³": 24.7, "1e21 per cm³": 11.7}, "defects_per_cm3_that_lower_it_by": {"a tenth": 1.9e+19, "half": 3e+20}, "with_1e20_defects_per_cm3": {"fall_at_300_K_percent": 31, "added_thermal_resistivity_at_300_K_m_K_per_kW": 13, "conductivity_at_300_K_with_part_of_the_scattering_W_per_m_K": {"the change of mass alone": 31.5, "the change of the bonds alone": 27.1}, "other_conductivities_W_per_m_K": {"across c, at 300 K": {"pure": 36.1, "with_defects": 25.1}, "along c, at 300 K": {"pure": 35.5, "with_defects": 23.8}, "at 200 K": {"pure": 69.5, "with_defects": 38.8}, "at 400 K": {"pure": 24.7, "with_defects": 18.8}, "at 600 K": {"pure": 15.6, "with_defects": 13.1}, "with boundaries that limit free paths to 20 nm, at 300 K": {"pure": 12.7, "with_defects": 9.77}, "with boundaries that limit free paths to 100 nm, at 300 K": {"pure": 21.2, "with_defects": 14.5}, "with boundaries that limit free paths to 1000 nm, at 300 K": {"pure": 29.9, "with_defects": 19.7}}, "below_which_half_of_the_heat_is_carried_by_relaxation_times_at_300_K": {"frequency_THz": {"pure": 5.0}, "free_path_nm": {"pure": 49}}, "mean_scattering_rates_of_phonons_at_300_K_per_ns": {"2 THz": {"by_the_defects": 2.2, "by_their_mass_alone": 0.24, "by_their_bonds_alone": 1.4, "in_the_pure_crystal": 36}, "3 THz": {"by_the_defects": 170, "by_their_mass_alone": 1.6, "by_their_bonds_alone": 7.4, "in_the_pure_crystal": 81}, "4 THz": {"by_the_defects": 150, "by_their_mass_alone": 8.2, "by_their_bonds_alone": 38, "in_the_pure_crystal": 140}, "6 THz": {"by_the_defects": 160, "by_their_mass_alone": 130, "by_their_bonds_alone": 200, "in_the_pure_crystal": 280}, "8 THz": {"by_the_defects": 190, "by_their_mass_alone": 77, "by_their_bonds_alone": 190, "in_the_pure_crystal": 360}, "12 THz": {"by_the_defects": 240, "by_their_mass_alone": 35, "by_their_bonds_alone": 240, "in_the_pure_crystal": 380}}}, "lowest_resonance": {"frequency_THz": 3.1}, "the_guest's_neighbours": [{"to": "3 O", "distance_Å": 2.09, "stretching_constant_eV_per_Å2": 4.3}, {"to": "3 O", "distance_Å": 2.5, "stretching_constant_eV_per_Å2": 0.8}], "Al's_neighbours_in_the_pure_crystal": [{"to": "3 O", "distance_Å": 1.86, "stretching_constant_eV_per_Å2": 6.4}, {"to": "3 O", "distance_Å": 1.97, "stretching_constant_eV_per_Å2": 1.6}], "principal_stiffnesses_against_moving_that_atom_alone_eV_per_Å2": {"Ga": [4.6, 11.7, 11.7], "Al in the pure crystal": [19.0, 21.7, 21.7]}}}, "agreement": "At 300 K, 1e20 of these defects per cm³ lower the mean conductivity by 32% in r²SCAN, 31% in HSE06 and 31% in PBEsol. So the methods agree closely on the added resistivity, whose largest value is 1.03 times the smallest. Beside that of the Al that it replaces, the guest's mean stiffness is 56% lower in r²SCAN, 55% lower in HSE06 and 55% lower in PBEsol. In every method the change of the bonds alone scatters more than that of mass. The lowest resonance is at 3.3 THz in r²SCAN, 3.2 THz in HSE06 and 3.1 THz in PBEsol.", "structure": {"host": {"cell_in_Å": {"r²SCAN": {"a": 4.754, "c": 12.98}, "HSE06": {"a": 4.751, "c": 12.973}, "PBEsol": {"a": 4.773, "c": 13.008}}, "sites_in_r²SCAN": [["Al", "12c", 0.0, 0.0, 0.1482], ["O", "18e", 0.3063, 0.0, 0.25]], "starting_structure": "a measured one from the Crystallography Open Database"}, "the_guest's_place_in_r²SCAN_as_fractions_of_the_cell": [0.0, 0.0, 0.108], "nearby_atoms_in_r²SCAN_in_Å_from_the_guest_with_x_along_a_and_y_in_the_plane_of_a_and_b": [["Ga", 0.0, 0.0, 0.0], ["O", 1.15, 1.74, -0.34], ["O", -2.08, 0.12, -0.34], ["O", 0.93, -1.86, -0.34], ["O", 1.56, 0.03, 1.95], ["O", -0.81, 1.33, 1.95], ["O", -0.75, -1.36, 1.95], ["Al", -2.35, 1.35, 1.02], ["Al", 0.01, -2.71, 1.02], ["Al", 2.34, 1.36, 1.02], ["O", -0.92, -1.39, -2.47], ["O", -0.74, 1.5, -2.47], ["O", 1.67, -0.1, -2.47], ["Al", 0.0, 0.0, 3.01], ["Al", -2.42, -1.4, -1.17], ["Al", 0.0, 2.79, -1.17], ["Al", 2.42, -1.39, -1.17], ["O", -1.66, 2.64, -0.33], ["O", 3.11, 0.12, -0.33], ["O", -1.46, -2.75, -0.33]]}, "notes": {"on all the methods": ["These values are for this defect alone, spread at random, with no clusters or precipitates. The higher concentrations may be far more than the crystal can dissolve.", "A charged defect comes with free carriers or with other defects that balance its charge, and their own scattering is left out, as is any heat that carriers conduct. For a shallow dopant, the free carriers can scatter more than the dopant does.", "The charge's pull on the ions is included only within the supercell. In 16 tests in r²SCAN, carrying it on to 11 Å by Coulomb's law typically raised the added resistivity by about 10% (from −4 to +21%), so it's probably a little low here, unless other charges screen that pull. The rates at the lowest frequencies typically rose by half, and at most nearly threefold, while some others fell. In 56 more tests it moved the lowest resonance by over 10% in about a tenth, and at most by a factor of two.", "In r²SCAN the guest has moved 0.5 Å off the site of the Al that it replaces, so it isn't a plain substitution.", "Spin–orbit coupling is left out.", "In r²SCAN, the added resistivity at 1e20 per cm³ changes by 0.33% without the finest mesh of wavevectors, by relaxation times, and by 0.55% if the second neighbours' own force constants come from the strain alone.", "One of the pure crystal's shear moduli can be found from its long waves in two ways, which elasticity requires to agree. As speeds of sound, they differ by 7% in r²SCAN, probably from errors in the supercell's most distant force constants. ", "The pure crystal's own force constants and scattering rates were calculated once beforehand, in 304 core-hours, which the runs below leave out.", "VASP prints its BRMIX warning once in a charged cell's first, rough run, since that starts from neutral atoms' density. That one is harmless."]}, "run_times": ["r²SCAN relaxation in VASP, 3 runs (80 to 160 atoms): 242 to 2,772 s each on 16 vCPUs (AMD EPYC, Intel Xeon).", "r²SCAN force constants in VASP, 4 runs (80 to 160 atoms): 1,732 to 2,235 s each on 16 vCPUs (AMD EPYC, Intel Xeon).", "the change in the force constants, and the supercell's stability, 4 runs: 1 to 2 s each on 4 vCPUs (AMD EPYC, Intel Xeon).", "the T-matrix, and the Boltzmann equation in phono3py, 3 runs: 176 to 208 s each on 16 vCPUs (AMD EPYC, Intel Xeon).", "the scattering's phase shifts, for any resonances, 3 runs: 58 to 68 s each on 16 vCPUs (AMD EPYC, Intel Xeon).", "HSE06 relaxation in VASP (80 atoms): 602 s on 16 vCPUs (Intel Xeon).", "HSE06 force constants in VASP, 2 runs (80 atoms): 2,643 to 2,807 s each on 16 vCPUs (AMD EPYC, Intel Xeon).", "PBEsol relaxation in VASP (80 atoms): 150 s on 16 vCPUs (AMD EPYC).", "PBEsol force constants in VASP (80 atoms): 1,077 s on 16 vCPUs (AMD EPYC)."]}